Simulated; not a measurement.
{"formula": "TaPd4Au4", "space_group": "I4/mmm", "property": "relaxed structure and formation energy", "method": {"name": "r²SCAN", "program": "our DFT code", "known_error": "On alloys and other crystals with few anions or none in our tests, it missed measured formation enthalpies by 0.05 eV per atom and volumes by 1.5% on average. Its competing phases and elements may have used any of our builds. Put on one zero, their energies agreed within 0.13 meV per atom in nine of ten, but about one magnetic run in fifty ended in another state."}, "notes": ["A learned potential took the relaxation's first steps, and DFT finished it. No distortion of lower symmetry was looked for, except any that an order of spins or orbitals brings, so the crystal may be unstable against one.", "The values with spin–orbit coupling rest on a further run, with no atom moved. All the others leave it out. In our tests on six compounds, our DFT code and VASP differed by 0.01 eV per atom on average in the coupling's effect on the formation energy.", "The hull is built from a list of measured and predicted phases of these elements, in the same method. Most of those were relaxed by a learned potential and then loosely by DFT, which in a few left the potential's cell as it was.", "In our tests the cohesive energies of 22 transition metals missed by 0.4 eV per atom on average, and a compound carries its elements' errors in proportion.", "The states at the Fermi level are averaged over about 0.1 eV.", "The formation energy is relative to bcc Ta, fcc Pd (ferromagnetic in r²SCAN, unlike the real metal; the moments lower that metal by about 10 meV per Pd atom) and fcc Au.", "Our list of phases has no other structure of this formula, so none was compared."], "structure": {"cell": {"a": 8.685, "c": 3.869}, "sites": [["Ta", "2a", 0, 0, 0], ["Pd", "8h", 0.3423, 0.3423, 0], ["Au", "8i", 0.3276, 0, 0]], "relaxed_in": "r²SCAN", "before_relaxation": {"source": "a calculated one, made by putting other elements into a structure from the Materials Project or the Crystallography Open Database and relaxing it with the learned potential PET-OMat", "space_group": "I4/mmm", "cell": {"a": 8.742, "c": 3.901}, "sites": [["Ta", "2a", 0, 0, 0], ["Pd", "8h", 0.3419, 0.3419, 0], ["Au", "8i", 0.328, 0, 0]]}}, "values": {"formation_energy_eV_per_atom": -0.258, "energy_above_hull_meV_per_atom": 4, "cohesive_energy_eV_per_atom": 4.49, "band_gap_eV": 0.0, "states_at_fermi_level_per_eV_per_atom": 0.31, "unenhanced_sommerfeld_coefficient_mJ_per_K2_per_mol_of_atoms": 0.74, "density_g_per_cm3": 15.87, "volume_Å3_per_atom": 16.21, "magnetic_order": "none", "formation_energy_with_spin_orbit_eV_per_atom": -0.27, "band_gap_with_spin_orbit_eV": 0.0, "states_at_fermi_level_with_spin_orbit_per_eV_per_atom": 0.31, "dimensions_of_bonding": 3, "is_polar": false, "nearest_neighbours_Å": {"Ta–Pd": 2.74, "Pd–Au": 2.79}, "neighbours": {"Ta": "8 Pd at 2.74 Å and 4 Au at 2.85 Å [cuboctahedron]", "Pd": "2 Ta at 2.74 Å, 4 Pd (2 at 2.74 and 2 at 2.98 Å) and 6 Au (4 at 2.79 and 2 at 2.98 Å) [cuboctahedron]", "Au": "6 Pd (4 at 2.79 and 2 at 2.98 Å), 1 Ta at 2.85 Å and 5 Au (4 at 2.87 and 1 at 2.99 Å) [cuboctahedron]"}, "shortest_distances_of_other_pairs_Å": {"Ta–Ta": 3.87}, "lowest_mixture_of_other_formulas": [{"formula": "TaPd5Au2", "space_group": "I4/mmm", "share_of_atoms": 0.518, "formation_energy_eV_per_atom": -0.337, "structure_is_from": "Alexandria"}, {"formula": "PdAu8", "space_group": "I4/mmm", "share_of_atoms": 0.25, "formation_energy_eV_per_atom": -0.044, "structure_is_from": "OQMD"}, {"formula": "TaPd2Au2", "space_group": "C2/m", "share_of_atoms": 0.232, "formation_energy_eV_per_atom": -0.331, "structure_is_from": "Alexandria"}], "energy_above_that_mixture_meV_per_atom": 4}, "notes_on_the_results": {"notes": ["No lower state came from starting with parallel or opposed spins."]}, "run_times": {"relaxation_and_ground_state": ["The learned potential PET-MAD, first guess at the structure, which DFT may not use (9 atoms): 9 s on 4 vCPUs (AMD EPYC).", "Our DFT code, r²SCAN single point, 10 runs: from 9 s (9 atoms, 320 k-points, light settings) to 88 s (18 atoms, 160 k-points, spin-polarised, light settings) on 4 vCPUs, summing to 5.3 min.", "Our DFT code, r²SCAN relaxation (9 atoms, 320 k-points, 6 steps): 17 s on 4 vCPUs (Intel Xeon 6975P-C).", "Our DFT code, r²SCAN single point with band energies (9 atoms, 320 k-points, bands at 150 k-points): 22 s on 4 vCPUs (Intel Xeon 6975P-C).", "Our DFT code, r²SCAN single point with density of states (9 atoms, 192 k-points, 1,536-point k-mesh for the density of states): 16 s on 4 vCPUs (Intel Xeon 6975P-C).", "Our DFT code, r²SCAN+SOC single point with density of states (9 atoms, 192 k-points, 1,536-point k-mesh for the density of states): 3 s on one H100 GPU.", "Together these used 25 vCPU-minutes and 3 s of an H100."]}}